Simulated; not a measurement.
{"formula": "MnPtZn2", "space_group": "I4/mmm", "property": "plasma frequency and Fermi velocity", "method": {"name": "r²SCAN", "program": "The DFT code and BoltzTraP2 26.3.1", "known_error": "In our tests on 28 metals, its plasma frequencies missed the measured ones by 13% in the median and were mostly too high, most of all in the magnets Fe and FeSn, at 1.7 and 2.6 times the measured."}, "notes": ["BoltzTraP2 interpolated the bands from 1440 irreducible k-points. The sums over the Fermi surface are at 300 K, without spin–orbit coupling, averaged over magnetic domains. The plasma frequency is Drude's, unscreened. All electrons are taken to have one mean free path λ, which isn't calculated. Correlations that make electrons heavier are left out.", "These are the figures of the magnetic order that is given, and can change much with that order.", "The remaining notes are on the crystal's structure and ground state.", "r²SCAN can give a metal moments that are too large, or that the real one lacks, and can choose the wrong order."], "caution": "The crystal's structure or ground state is in some doubt; see the notes after the results.", "values": {"plasma_frequency_eV": 4.68, "rms_fermi_velocity_1e5_m_per_s": 7.04, "resistivity_times_mean_free_path_1e-16_ohm_m2": 16.6, "lowest_plasma_frequency_eV": 4.59, "highest_plasma_frequency_eV": 4.88, "resistivity_times_mean_free_path_along_best_axis_1e-16_ohm_m2": 15.1, "resistivity_times_mean_free_path_along_worst_axis_1e-16_ohm_m2": 17.5}, "structure": {"cell": {"a": 3.856, "c": 7.634}, "sites": [["Mn", "2a", 0, 0, 0], ["Pt", "2b", 0, 0, 0.5], ["Zn", "4d", 0, 0.5, 0.25]], "relaxed_in": "r²SCAN", "starting_structure": "a calculated one from the Open Quantum Materials Database"}, "ground_state": {"method": "r²SCAN", "program": "dft", "energy_above_hull_meV_per_atom": 0, "magnetic_order": "antiferromagnetic"}, "notes_on_the_results": {"notes": ["The plasma frequency is 4.59 eV in the ab plane and 4.88 along c, with a root mean square of 4.68. On their own k-mesh, these sums have 0.24 states per eV and atom at the Fermi level.", "The resistivity times λ is 17.5 × 10⁻¹⁶ Ω m² in the ab plane and 15.1 along c, with a harmonic mean of 16.6.", "The remaining notes are on the crystal's structure and ground state.", "In its magnetic order, a distortion strains the crystal by up to 1.8%, which is averaged out in the structure that is given."]}, "run_times": {"this_property": ["r²SCAN single point with band energies, 6 runs (8 atoms, 882 k-points, spin-polarised): from 27 s (bands at 202 k-points) to 34 s (bands at 320 k-points) on 16 vCPUs (AMD EPYC), summing to 3.1 min.", "BoltzTraP2, band interpolation and Boltzmann transport, 3 runs (8 atoms, 10 bands): from 12 s (202 irreducible k-points) to 18 s (1,440 irreducible k-points) on 4 vCPUs (Intel Xeon), summing to 45 s.", "Together these used 52 vCPU-minutes."]}}